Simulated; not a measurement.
{"formula": "Ge5Si11", "space_group": "P1", "property": "surface energy and band edges", "of": {"face": "(0 3 1)", "terminations": ["Ge5Si11, with Ge5Si11 at 0.79 Å beneath it as cut", "Ge5Si11, with Ge5Si11 at 0.79 Å beneath it as cut"]}, "method": {"name": "r²SCAN on a slab, with HSE06 for the band edges that are marked so", "program": "dft", "known_error": "In our tests on ten faces, ionisation energies were on average 0.4 eV off in HSE06 and 0.8 in r²SCAN, and up to 1.1 and 1.7 too low (MgO), and seven faces' affinities 0.3 and 0.4 eV off on average, and up to 0.9 and 1.2; the surface energy is untested."}, "notes": ["The band edges given are the crystal's own.", "The surface stress is rough: in our test on one face of a metal, it went from 0.8 to 1.9 N/m with the mesh and the thickness.", "The cut breaks 3.8 Si–Si (2.36 to 2.38 Å), 2.9 Ge–Si (2.39 to 2.41 Å) and 1.0 Ge–Ge (2.44 Å) bonds per nm², for the two new faces together.", "The slab's two sides end in the same planes, but their atoms may lie differently, so its energy and stress are their means, and any pair of numbers has one for each.", "The slab is bare and stoichiometric. A learned potential (PET-OMat) chose its cut and starting positions, from which r²SCAN relaxed it, with its middle held. A reconstruction may have been missed."], "caution": "Some of these results are doubtful; see the notes after them.", "values": {"mean_surface_energy_J_per_m2": 1.5, "ionisation_energy_eV": [4.98, 5.06], "electron_affinity_eV": [4.23, 4.32], "ionisation_energy_hse06_eV": [5.13, 5.24], "electron_affinity_hse06_eV": [4.06, 4.16], "work_function_eV": [4.79, 4.87], "mean_tensile_surface_stress_averaged_over_directions_N_per_m": 0.4, "outer_atoms_move_out_from_slab_middle_A": [{"Si": {"least": -0.57, "greatest": 0.36}, "Ge": {"least": -0.41, "greatest": 0.51}}, {"Si": {"least": -0.6, "greatest": 0.32}, "Ge": {"least": 0.39, "greatest": 0.52}}]}, "structure": {"cell": {"a": 6.746, "b": 10.303, "c": 10.304, "alpha": 81.78, "beta": 83.73, "gamma": 70.9}, "sites": [["Ge", "1a", 0, 0, 0], ["Ge", "1a", 0.0012, 0.2508, 0.2502], ["Ge", "1a", 0.0026, 0.8747, 0.3741], ["Ge", "1a", 0.3693, 0.6746, 0.7389], ["Ge", "1a", 0.3714, 0.4253, 0.4812], ["Ge", "1a", 0.3719, 0.0438, 0.6136], ["Ge", "1a", 0.4946, 0.4347, 0.6924], ["Ge", "1a", 0.5025, 0.1852, 0.4356], ["Ge", "1a", 0.8723, 0.7317, 0.5513], ["Ge", "1a", 0.8784, 0.3564, 0.674], ["Si", "1a", 0.0007, 0.6251, 0.1264], ["Si", "1a", 0.0001, 0.375, 0.8794], ["Si", "1a", 0.3711, 0.2931, 0.8656], ["Si", "1a", 0.3738, 0.547, 0.1103], ["Si", "1a", 0.3793, 0.17, 0.2312], ["Si", "1a", 0.3799, 0.7965, 0.3584], ["Si", "1a", 0.379, 0.9192, 0.9876], ["Si", "1a", 0.4967, 0.8105, 0.562], ["Si", "1a", 0.4994, 0.3132, 0.0637], ["Si", "1a", 0.4984, 0.0608, 0.8182], ["Si", "1a", 0.5018, 0.9369, 0.188], ["Si", "1a", 0.502, 0.5654, 0.3093], ["Si", "1a", 0.5016, 0.6868, 0.9424], ["Si", "1a", 0.8707, 0.2367, 0.0467], ["Si", "1a", 0.8692, 0.9836, 0.7971], ["Si", "1a", 0.8729, 0.8577, 0.1716], ["Si", "1a", 0.8732, 0.4874, 0.2966], ["Si", "1a", 0.874, 0.608, 0.9261], ["Si", "1a", 0.878, 0.1089, 0.4239], ["Si", "1a", 0.9922, 0.7503, 0.7564], ["Si", "1a", 0.9958, 0.4991, 0.4983], ["Si", "1a", 0.9956, 0.1209, 0.6269]], "relaxed_in": "r²SCAN", "starting_structure": "a calculated one from the Open Quantum Materials Database", "slab": {"atoms": 192, "thickness_A": 19.1, "surface_cell": {"a": 6.75, "b": 31.16, "gamma": 90.0}}}, "ground_state": {"method": "r²SCAN", "program": "dft", "energy_above_hull_meV_per_atom": 7, "magnetic_order": "none"}, "notes_on_the_results": {"notes": ["The slab has no gap, because its faces have states of their own or charge passes between them. Moments or a larger reconstruction could open a gap and lower the energy.", "Broken Ge–Si, Ge–Ge and Si–Si bonds may be left dangling, and a face that rebonds can have a far lower energy and other band edges.", "HSE06 was run on a mesh that is coarse for a slab with no gap, so its band edges are less sure.", "The remaining notes are on the crystal's structure and ground state.", "At its size, the gap in r²SCAN is typically 20 to 40% too narrow, by our tests, and can be under half the real one."]}, "run_times": {"this_property": ["The learned potential PET-OMat, first guess at the structure, which DFT may not use (32 atoms): 9 s on 4 vCPUs (Intel Xeon).", "The learned potential PET-OMat, screening and relaxations of candidate slabs, 5 runs: from 1.9 min (at most 128 atoms, 1 face) to 11 min (at most 128 atoms, 15 faces) on 16 vCPUs (AMD EPYC), summing to 24 min.", "r²SCAN single point, 30 runs: from 21 s (64 atoms, 6 k-points, cell with vacuum) to 19 min (192 atoms, 30 k-points, cell with vacuum) on 16 vCPUs, summing to 2.2 h.", "r²SCAN single point, 3 runs: from 5 s (64 atoms, 36 k-points) to 7 s (64 atoms, 54 k-points, cell with vacuum) on one H100 GPU, summing to 18 s.", "r²SCAN relaxation in a fixed cell, 13 runs (cell with vacuum): from 80 s (64 atoms, 12 k-points, 7 steps) to 12 min (192 atoms, 12 k-points, 6 steps) on 16 vCPUs, summing to 63 min.", "r²SCAN relaxation in a fixed cell (128 atoms, 6 k-points, cell with vacuum, 7 steps): 9 s on one H100 GPU.", "HSE06 single point with band energies (32 atoms, 16 k-points, bands at 7 k-points): 60 s on 32 vCPUs (AMD EPYC).", "r²SCAN single point with band energies, 3 runs: from 12 s (32 atoms, 32 k-points, bands at 1 k-point) to 12 min (192 atoms, 9 k-points, bands at 14 k-points, cell with vacuum) on 16 vCPUs (AMD EPYC), summing to 12 min.", "HSE06 single point, 2 runs (128 atoms, cell with vacuum): 72 min (4 k-points) and 2.3 h (3 k-points) on 32 vCPUs.", "HSE06 single point, 3 runs (64 atoms, 6 k-points, cell with vacuum): 35 to 39 min each on 16 vCPUs (AMD EPYC), summing to 1.8 h.", "Together these used 203 vCPU-hours and 27 s of an H100.", "These runs were for 5 cuts of its faces together."]}}